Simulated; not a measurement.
{"formula": "SnGe7Te8", "space_group": "R3m", "property": "vacancy", "of": {"defect": "Te vacancy", "site": ["Te", "3a", 0, 0, 0.7614], "charge": 0}, "method": {"name": "r²SCAN+rVV10 supercell, relaxed in a fixed cell", "program": "dft", "known_error": "In 25 pure metals the vacancy's energy was 0.3 eV from the measured one on average and up to 1.1 eV off, and five vacancies other than O's in compounds with a gap were 0.2 to 1.1 eV too low; no alloy or metallic compound was checked, and of magnetic compounds only two oxides, whose O vacancies were 0.3 and 0.9 eV too high."}, "notes": ["It is in a supercell of 64 atoms that repeats every 12.1 Å.", "In the compound the chemical potential of Te is at most its element's, and wherever it is lower, the vacancy costs less by as much.", "Only the neutral defect was calculated, though in a crystal with a gap a charged one may cost less.", "An element's sites are numbered in the order in which the structure lists them.", "The values leave out spin–orbit coupling."], "caution": "The crystal's structure or ground state is in some doubt; see the notes after the results.", "structure": {"cell": {"a": 8.415, "c": 21.837}, "sites": [["Sn", "3a", 0, 0, 0], ["Ge", "3a", 0, 0, 0.4979], ["Ge", "9b", 0.1672, 0.8328, 0.3267], ["Ge", "9b", 0.1662, 0.8338, 0.8279], ["Te", "3a", 0, 0, 0.2611], ["Te", "3a", 0, 0, 0.7614], ["Te", "9b", 0.1619, 0.8381, 0.5923], ["Te", "9b", 0.1685, 0.8315, 0.0964]], "relaxed_in": "r²SCAN+rVV10", "starting_structure": "an ordered model of a disordered alloy, made by putting other elements into a structure from the Materials Project or the Crystallography Open Database and relaxing it with the learned potential PET-OMat"}, "values": {"formation_energy_with_its_atom_put_in_its_element_eV": 2.06, "element_as": "trigonal Te (space group P3_121)", "change_of_net_moment_muB": 0.0}, "ground_state": {"method": "r²SCAN+rVV10", "program": "dft", "energy_above_hull_meV_per_atom": 30, "magnetic_order": "none"}, "notes_on_the_results": {"notes": ["Of the sites that DFT relaxed, the cheapest is Te2. With no atom moved, it would take 3.03 eV in a run without spin, and perhaps far less with spin.", "Relaxing moves the nearest atoms: 6 Ge by between 0.69 Å inwards and 0.33 Å outwards. The distances that shorten by 0.4 Å or more, to under 3.6 Å, are 3 Ge–Te from 3.27 to 2.76 Å and 3 Ge–Ge from 4.19 to 2.90 Å.", "The crystal's gap in r²SCAN+rVV10 is 0.37 eV, and the vacancy leaves no level deep in it, and no free electrons or holes. Its filled levels lie in the valence band or near it, so any electrons that it frees lie that low, which doesn't rule out a deep donor.", "A learned potential (PET-OMat) gave DFT its first guesses. It also pushed the atoms around this vacancy to look for other minima, and the lowest that it reached in that way led DFT to the form that counts. Such a search can miss a still lower one. Also relaxed: Te1 from a pushed guess, 0.05 eV higher (its largest move is Ge's 0.81 Å and its shortest new contact is Ge–Te at 2.77 Å); Te4 from a pushed guess, 0.06 eV higher (its largest move is Sn's 0.84 Å and its shortest new contact is Ge–Te at 2.76 Å); Te3 from a pushed guess, 0.15 eV higher (its largest move is Ge's 1.73 Å and its shortest new contact is Ge–Ge at 2.62 Å); Te4 from its first guess, 0.21 eV higher; Te3 from its first guess, 0.23 eV higher; Te2 from its first guess, 0.87 eV higher; Te1 from its first guess, 0.91 eV higher.", "The remaining notes are on the crystal's structure and ground state.", "In r²SCAN+rVV10, a gap as narrow as this crystal's is often half the real one, or less."]}, "run_times": {"this_property": ["The learned potential PET-OMat, relaxations of a supercell with a vacancy (63 atoms, 4 defect positions): 1.9 min on 16 vCPUs (AMD EPYC).", "r²SCAN+rVV10 relaxation in a fixed cell, 11 runs (2×2×2 k-mesh): from 31 s (63 atoms, 6 steps) to 4.5 min (63 atoms, 15 steps) on 16 vCPUs (AMD EPYC), summing to 16 min.", "r²SCAN+rVV10 single point, 27 runs (63 atoms): from 20 s (2×2×2 k-mesh) to 90 s (2×2×2 k-mesh, spin-polarised) on 16 vCPUs (AMD EPYC), summing to 25 min.", "r²SCAN+rVV10 single point, 2 runs (16 atoms): 11 s (32 k-points) and 19 s (108 k-points) on 4 vCPUs (AMD EPYC).", "Together these used 11 vCPU-hours.", "Its runs, timed or not, include those on the perfect crystal, but not any shared ones behind its element's energy."]}}